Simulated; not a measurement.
{"formula": "BaNi2In8O15", "space_group": "Cmc2_1", "property": "band gap", "method": {"name": "HSE06, without phonons or spin–orbit coupling", "program": "dft", "known_error": "In our tests on 44 magnetic insulators of 3d metals, HSE06 missed the measured gap, mostly an edge of absorption, by 0.7 eV on average, and was usually too wide."}, "notes": ["HSE06's band edges were sought on its k-mesh, at points where the ground state's bands lie at or near their edges, and where its own levels pointed to a narrower gap. So a place that symmetry doesn't fix is usually taken from those bands, and is only rough.", "Excitations within a partly filled d shell can absorb light far below this gap.", "HSE06 with spin–orbit coupling isn't set up here for magnets.", "Spin–orbit coupling, which is left out, may change this gap.", "Coordinates of k are in the reciprocal axes of the conventional cell.", "The remaining notes are on the crystal's structure and ground state.", "r²SCAN+U can choose the wrong magnetic order, or give one to a crystal that really has none."], "values": {"band_gap_eV": 2.78, "gap_type": "indirect, but nearly direct", "valence_top_at": "near k = (0.24, 0.41, 0.02)", "conduction_bottom_at": "Γ", "least_direct_gap_eV": 2.8, "least_direct_gap_at": "Γ", "band_gap_with_spin_orbit_eV": null, "sizes_of_the_largest_moments_within_atomic_spheres_μB": {"Ni": 1.7}}, "structure": {"cell": {"a": 12.256, "b": 11.106, "c": 9.947}, "sites": [["Ba", "4a", 0, 0.2147, 0.004], ["Ni", "8b", 0.2453, 0.089, 0.0936], ["In", "4a", 0, 0.0641, 0.345], ["In", "4a", 0, 0.4424, 0.6213], ["In", "8b", 0.1314, 0.1637, 0.6288], ["In", "8b", 0.1312, 0.329, 0.3327], ["In", "8b", 0.2354, 0.4134, 0.8682], ["O", "4a", 0, 0.1067, 0.7524], ["O", "4a", 0, 0.2386, 0.4743], ["O", "4a", 0, 0.386, 0.2084], ["O", "8b", 0.1298, 0.0116, 0.4877], ["O", "8b", 0.1303, 0.1558, 0.2341], ["O", "8b", 0.1285, 0.34, 0.7172], ["O", "8b", 0.1275, 0.4749, 0.4763], ["O", "8b", 0.2452, 0.4365, 0.2254], ["O", "8b", 0.2471, 0.2502, 0.4812]], "relaxed_in": "r²SCAN+U (U = 2.4 eV on Ni)", "starting_structure": "a calculated one from the Materials Project"}, "ground_state": {"method": "r²SCAN+U", "program": "dft", "energy_above_hull_meV_per_atom": 21, "band_gap_eV": 1.88, "magnetic_order": "antiferromagnetic"}, "notes_on_the_results": {"notes": ["At their nearest, the two edges' k-points lie 0.27 Å⁻¹ apart."]}, "run_times": {"this_property": ["HSE06 single point with band energies (52 atoms, 8 k-points, bands at 4 k-points, spin-polarised): 4.7 min on 32 vCPUs (Intel Xeon)."]}}